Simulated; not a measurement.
{"formula": "ZrTiAs2", "space_group": "P-6m2", "property": "Bader charges", "method": {"name": "r²SCAN, with Bader's analysis of the density", "program": "our DFT code", "known_error": "In our tests on over 100 crystals, our DFT code's and VASP's mean charges of an element differed by 0.01 e in the median, and by about 0.3 e at most, in perchlorates, where our DFT code's match a calculation with all the electrons."}, "notes": ["Sites are numbered by element in the order of the structure's list, and are given only where an element's atoms differ by 0.05 e or more.", "A Bader charge is not an oxidation state: in a salt it's usually smaller, and in an alloy it also counts how the atoms share the space.", "Our own script averages the atoms' charges, and gives any maximum of the density on a bond between two like atoms of a non-metal or metalloid to those atoms.", "Electrons between the atoms, as in an electride, count as an atom's unless the density has a maximum there."], "structure": {"cell": {"a": 3.741, "c": 12.456}, "sites": [["Zr", "2g", 0, 0, 0.3605], ["Ti", "2h", "1/3", "2/3", 0.1264], ["As", "1a", 0, 0, 0], ["As", "1d", "1/3", "2/3", 0.5], ["As", "2i", "2/3", "1/3", 0.2338]], "relaxed_in": "r²SCAN", "starting_structure": "a calculated one from the Open Quantum Materials Database"}, "values": {"mean_charges_e": {"Zr": 1.64, "Ti": 1.45, "As": -1.54}, "charges_of_unlike_sites_e": {"As1": -1.34, "As2": -1.53, "As3": -1.65}, "mean_basin_volumes_Å3": {"Zr": 14.4, "Ti": 10.5, "As": 25.3}}, "ground_state": {"method": "r²SCAN", "program": "our DFT code", "energy_above_hull_meV_per_atom": 10, "magnetic_order": "none"}, "run_times": {"this_property": ["Our DFT code, r²SCAN single point with Bader charges (8 atoms, 676 k-points): 44 s on 4 vCPUs (Intel Xeon)."]}}